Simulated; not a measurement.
{"formula": "Y3Ni13B2", "space_group": "P6/mmm", "property": "orbital make-up of the electronic states", "method": {"name": "r²SCAN, with Löwdin's projections of the states", "program": "our DFT code", "known_error": "In our tests on 61 crystals, our DFT code and VASP agreed within 0.05 eV on a centre and 1 point on a share nine times in ten, but another choice of orbitals often changes a share by 10 to 60% of itself, and typically moves a centre by 0.1 eV, or by 0.3 for an early metal's d and 0.7 for a metal's p."}, "notes": ["Our DFT code projects the states on free atoms' orbitals, made orthogonal by Löwdin's method, and our own script averages over energy, so counts and shares are approximate.", "A shell's centre is the mean energy of the middle 80% of its filled states, over all its element's atoms, and its marks are the means around their 10% and 90% points. Its count includes its share of the bonds, so a formally empty shell has one too.", "Energies are from the Fermi level, and states are counted down to −12 eV, or −17 for Y 4d and B 2p. A shell may have gaps between its marks, so its centre is a mean and needn't be a level. Weight in a distant band can pull a mark far out, and the centre too.", "Densities of states are of both spins, and are converged to about 5%, except beside narrow peaks and in dips. Those at the Fermi level are averaged over about 0.1 eV, so beside a steep edge they take in its tail.", "The rest of the states lies in shells that aren't named, such as most elements' outer s, or in no orbital, as between the atoms. Most metals' empty p shells aren't projected on, so their neighbours' counts and shares take in part of that weight.", "The d shell of Y is wide enough to take in part of the neighbours' states, so its weight in the filled states and at the Fermi level can be too high."], "caution": "The crystal's structure or ground state is in some doubt; see the notes after the results.", "structure": {"cell": {"a": 4.911, "c": 10.795}, "sites": [["Y", "1a", 0, 0, 0], ["Y", "2e", 0, 0, 0.3272], ["Ni", "3g", 0.5, 0, 0.5], ["Ni", "4h", "1/3", "2/3", 0.3198], ["Ni", "6i", 0.5, 0, 0.1338], ["B", "2c", "1/3", "2/3", 0]], "relaxed_in": "r²SCAN", "starting_structure": "a calculated one from the Materials Project"}, "values": {"filled_shells": {"Y 4d": {"electrons_per_atom": 2.2, "centre_eV": -2.9, "lower_mark_eV": -5.9, "upper_mark_eV": -0.8}, "Ni 3d": {"electrons_per_atom": 8.8, "centre_eV": -2.07, "lower_mark_eV": -3.8, "upper_mark_eV": -0.6}, "B 2p": {"electrons_per_atom": 2.7, "centre_eV": -4.47, "lower_mark_eV": -6.7, "upper_mark_eV": -1.4}}, "states_at_the_fermi_level_per_eV_per_atom": 0.51, "mean_states_per_eV_per_atom_in_ranges_from_the_fermi_level": {"−1.5 to 0 eV": 1.62, "−0.3 to 0 eV": 0.63, "0 to 0.3 eV": 0.55, "0 to 1.5 eV": 0.53}, "shares_at_the_fermi_level_percent": {"Ni 3d": 73, "Y 4d": 9, "B 2p": 4, "the rest": 15}, "states_at_the_fermi_level_per_eV_per_atom_of_its_element": {"Y 4d": 0.27, "Ni 3d": 0.52, "B 2p": 0.18}}, "ground_state": {"method": "r²SCAN", "program": "our DFT code", "energy_above_hull_meV_per_atom": 2, "magnetic_order": "antiferromagnetic", "kind_of_order_is_decided_in_this_method": false}, "notes_on_the_results": {"notes": ["Within 1.5 eV of the Fermi level the density of states, per eV and atom and averaged over about 0.1 eV, is highest (2.35) at −1.35 eV. Within 1.5 eV of the Fermi level it is lowest (0.37) at +0.95 eV.", "The remaining notes are on the crystal's structure and ground state.", "The magnetic order is undecided, since the lowest states are too close to rank with confidence. DFT often gives a metal weak moments that the real one lacks, so this one's may not be real."]}, "run_times": {"this_property": ["Our DFT code, r²SCAN single point with density of states (36 atoms, 192 k-points, 768-point k-mesh for the density of states, spin-polarised): 1.9 min on 16 vCPUs (AMD EPYC)."]}}